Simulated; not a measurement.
{"formula": "Mn5Si3O12", "space_group": "C2/c", "property": "the elastic constants, and the bulk, shear and Young's moduli, in a hybrid", "method": {"name": "small strains in a hybrid, starting from the crystal as relaxed in HSEsol", "program": "dft", "run_in": "HSEsol", "as_run": ["The DFT code strained the relaxed crystal in HSEsol. Its stresses aren't corrected for its coarse k-mesh, since we make no such correction for a magnetic insulator."], "by_quantity": ["elastic constant C₁₁, elastic constant C₁₂, elastic constant C₁₃, elastic constant C₃₃, elastic constant C₄₄, elastic constant C₆₆: HSEsol; in the listed cell's axes, as a mean over any domains of the calculated C2/c structure"], "in_general": "The crystal is strained slightly along each independent direction, in the hybrid that relaxed it and its own magnetic order. Each cell's atoms are relaxed on a coarse k-mesh, and r²SCAN's change of stress on a fine one corrects for that, except in a magnetic or correlated insulator, or where a strain nearly closes r²SCAN's gap. The moduli are Hill's means at 0 K. The DFT code relaxes the crystal and each strained cell's atoms, and gives the stresses. Our own scripts combine them and fit the constants."}, "notes": ["The DFT code strained the relaxed crystal in HSEsol. Its stresses aren't corrected for its coarse k-mesh, since we make no such correction for a magnetic insulator."], "structure": {"cell": {"a": 11.807, "b": 16.427, "c": 10.174, "beta": 125.2}, "sites": [["Mn", "4a", 0, 0, 0], ["Mn", "4b", 0, 0.5, 0], ["Mn", "4c", 0.25, 0.25, 0], ["Mn", "4d", 0.25, 0.25, 0.5], ["Mn", "4e", 0, 0.123, 0.25], ["Mn", "4e", 0, 0.6272, 0.25], ["Mn", "8f", 0.0637, 0.3095, 0.127], ["Mn", "8f", 0.1934, 0.0603, 0.8682], ["Si", "8f", 0.0696, 0.1888, 0.6292], ["Si", "8f", 0.1877, 0.4335, 0.3856], ["Si", "8f", 0.2458, 0.123, 0.238], ["O", "8f", 0.0156, 0.0961, 0.6206], ["O", "8f", 0.0387, 0.2611, 0.911], ["O", "8f", 0.0952, 0.4024, 0.6169], ["O", "8f", 0.1013, 0.2034, 0.4947], ["O", "8f", 0.107, 0.4941, 0.9147], ["O", "8f", 0.1335, 0.342, 0.3912], ["O", "8f", 0.1397, 0.0473, 0.1944], ["O", "8f", 0.153, 0.0455, 0.4675], ["O", "8f", 0.1543, 0.4313, 0.2066], ["O", "8f", 0.1713, 0.1948, 0.2718], ["O", "8f", 0.2067, 0.192, 0.8155], ["O", "8f", 0.2332, 0.3539, 0.9033]], "relaxed_in": "HSEsol", "starting_structure": "a measured one from the Crystallography Open Database"}, "values": {"bulk_modulus_in_GPa": 161, "shear_modulus_in_GPa": 64, "Young's_modulus_in_GPa": 169}, "notes_on_the_results": {"notes": ["Elastic constants in GPa (atoms relaxed under strains of about 1%, x along a and y in the plane of a and b, averaged over magnetic domains): C₁₁ = 241, C₁₂ = 112, C₁₃ = 111, C₂₂ = 259, C₂₃ = 129, C₃₃ = 248, C₄₄ = 68.4, C₅₅ = 57.0, C₆₆ = 62.8, C₁₅ = 4.8, C₂₅ = −1.1, C₃₅ = −3.4, C₄₆ = −3.0.", "A polycrystal, by Hill's mean: bulk modulus 161 GPa, shear modulus 63.7 GPa, Young's modulus 169 GPa, Poisson's ratio 0.33."]}, "run_times": {"this_calculation": ["HSEsol relaxation in a fixed cell for the elastic constants, 13 runs (80 atoms, 8 k-points, spin-polarised): from 83 min (4 steps) to 5.4 h (10 steps) on 32 vCPUs, summing to 37 h."]}}